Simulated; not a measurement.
{"formula": "SnCl2F2", "space_group": "P-1", "property": "spin–orbit splittings at the band edges", "method": {"name": "r²SCAN with spin–orbit coupling", "program": "dft", "known_error": "In our tests on 11 semiconductors with no atom heavier than tellurium, r²SCAN's split-off energies were typically 5% under the measured ones (in Carrier and Wei, arXiv:cond-mat/0403409), while its gaps are usually too narrow, and its spin splittings have had only one test against measurement (Sakano et al., arXiv:1205.3005)."}, "notes": ["The bands, and so the gap, were made self-consistent with spin–orbit coupling, with no atom moved.", "The crystal has an inversion, which with time reversal keeps every level twofold, so no band's spins are split.", "Coordinates of k are in the reciprocal axes of the conventional cell.", "The remaining notes are on the crystal's structure and ground state.", "The gap of a halide in r²SCAN+rVV10 is typically 25 to 35% too narrow, by our tests."], "values": {"r²SCAN_gap_without_the_coupling_eV": 3.11, "r²SCAN_gap_with_the_coupling_eV": 3.11, "valence_top_at": "zone-boundary point k = (0, 0, 0.5)", "conduction_bottom_at": "Γ", "valence_spin_splitting_meV": 0, "valence_spin_splitting_coefficient_α_eV_Å": 0, "conduction_spin_splitting_meV": 0, "conduction_spin_splitting_coefficient_α_eV_Å": 0}, "structure": {"cell": {"a": 5.14, "b": 5.654, "c": 8.382, "alpha": 105.49, "beta": 103.62, "gamma": 99.46}, "sites": [["Sn", "2i", 0.1819, 0.4262, 0.3573], ["Cl", "2i", 0.1317, 0.9439, 0.8158], ["Cl", "2i", 0.3227, 0.6077, 0.1682], ["F", "2i", 0.0837, 0.3566, 0.5748], ["F", "2i", 0.5166, 0.2837, 0.4356]], "relaxed_in": "r²SCAN+rVV10", "starting_structure": "a calculated one from the Alexandria database"}, "ground_state": {"method": "r²SCAN+rVV10", "program": "dft", "energy_above_hull_meV_per_atom": 37, "magnetic_order": "none"}, "notes_on_the_results": {"notes": ["Without the coupling, neither edge is a threefold level that lies clear of the other bands, so no split-off energy is given.", "The remaining notes are on the crystal's structure and ground state.", "The crystal lies 37 meV per atom above another structure of this formula, one from our own calculations in space group C2/m."]}, "run_times": {"this_property": ["r²SCAN single point (10 atoms, 48 k-points): 17 s on 4 vCPUs (Intel Xeon).", "r²SCAN single point (10 atoms, 216 k-points): 11 s on 16 vCPUs (AMD EPYC).", "r²SCAN single point with band energies (10 atoms, 48 k-points, bands at 152 k-points): 13 s on 16 vCPUs (Intel Xeon).", "r²SCAN single point with band energies (10 atoms, 48 k-points, bands at 14 k-points): 10 s on 4 vCPUs (Intel Xeon).", "r²SCAN+SOC single point with band energies (10 atoms, 48 k-points, with a search for the band edges over many further k-points): 17 s on 16 vCPUs (Intel Xeon).", "Together these used 13 vCPU-minutes."]}}